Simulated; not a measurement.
{"fragment": "Al", "formula": "Al", "covered_by": "C*, 13 in the cell, or 9.3 a nm²", "face": "Al₃Ta(110)", "about": "Part of a network of reactions for the thermal atomic layer deposition of Al3Ta on itself. The slab was cut from the crystal at rev-vdW-DF2's lattice (a = 3.846, c = 8.550 Å), and is 8.1 Å thick, with its lowest 57% of atoms held and Al outermost. In rev-vdW-DF2 it had the lowest surface energy of 23 endings of 9 low-index faces that aren't polar, each in its smallest cell, at chemical potentials midway between those of the film's equilibria with its two neighbouring solids. In rev-vdW-DF2's tests of this slab with Cl, CO and an adatom, a finer k-mesh than the energies' moved an energy of adsorption by up to 0.01 eV (0.7%), a wider cell (where the site was the same) by 0.01 eV (0.6%), and more held layers by 0.04 eV (2.3%), where the percentages are of those energies' mean size.", "method": "Plane-wave PAW DFT in our DFT code. rev-vdW-DF2 made the structures and vibrations, from starts that learned potentials proposed, and r²SCAN+rVV10, optB88-vdW and RPBE are single points on those structures. optB88-vdW is close kin to rev-vdW-DF2, so their agreement shows little. RPBE has no dispersion, so it binds large fragments too weakly, to the slab and to each other. A star marks what is adsorbed. Energies are electronic, with no zero-point energy unless they say so. PET-MAD ran with D3 dispersion. The slab is Al66Ta18, with its lowest 48 atoms held, in a cell of 1.40 nm² by 22.5 Å, with a dipole correction. Its k-mesh is 2×2 shifted for structures and 3×3 for energies, which are extrapolated from a Gaussian smearing of 0.2 eV. Each energy had a search for lower electronic states. rev-vdW-DF2's also tested for a magnet, and the other methods have spin only where it found one. In a bond or a structure the slab's atoms are marked (s) and the layer's (l), and z is from the slab's highest atom under the layer alone. Atoms count as bonded within 1.22 times the sum of their covalent radii plus 0.1 Å, and hollows of different stacking aren't told apart. Wavenumbers are with the slab held still, so by the reduced mass the stretch of a bond to one of its atoms is too low, by up to about half where that atom is much the lighter. The layer is held still too, so the stretch of a heavy atom's bond to one of its light atoms can be several times too low. The layer's copies are spectators, and whatever the equation names is added to them. Every structure has that same count, which stay whole on the slab but are arranged anew, and its energy is taken against the layer alone, as its own search arranged it, which needn't be the lowest way. What is added can squeeze the spectators into the rest of a small cell, which can cost more than on a wide face at this coverage. Only a metal atom that is added, bare or in a complex, may bond to spectators, and not if one of its ligands is their like. Any other bond to one counts as another species, and so as another step. Whether such a layer would form, or last at a process's temperature, isn't tested here.", "the_layer_alone_in_rev-vdW-DF2": {"copies_by_their_bonds": {"C to 4 Al and 1 Ta": 7, "C to 3 Al and 1 Ta": 4, "C to 5 Al and 2 Ta": 1, "C to 4 Al and 2 Ta": 1}, "copies_under_a_slab_atom": 6, "it_rebuilds_the_face": "It moves atoms of the slab by up to about 1.7 Å."}, "known_errors": ["Against 9 binding energies of H, O and small molecules on Ru, Rh and Ir, derived from measurements, the mean absolute error was 0.33 eV (29% of the mean size) in rev-vdW-DF2, 0.49 (43%) in r²SCAN+rVV10, 0.33 (29%) in optB88-vdW and 0.29 (25%) in RPBE. In rev-vdW-DF2, all of them were too strong. RPBE's error is mostly that of NH₃ and two alkanes, which it binds too weakly or not at all. In rev-vdW-DF2, 7 differences between them of over 0.2 eV (0.61 on average) were 25% off, and 100% had the right sign. So rev-vdW-DF2 missed our pass mark (0.2 eV and 25%, with differences under 50% off and 85% right in sign). Trends between faces are barely tested. No measured case had a halogen, a precursor or a large ligand, or was on Mo or a compound.", "That check is of clean faces. Among spectators only two values were checked, water's binding among O on Ru and CO's barrier to burning among O on Rh (with 0.44 of a layer, against the measured 0.5), and the mean absolute error was 0.18 eV (20% of the mean size) in rev-vdW-DF2, 0.33 (37%) in r²SCAN+rVV10, 0.18 (21%) in optB88-vdW and 0.27 (30%) in RPBE. These are too few for a pass.", "A lower arrangement may exist. A fragment that is no step's reactant has seldom had such a start.", "Of 161 random states and tops on covered faces, a search twice as long from another seed found one lower by over 0.1 eV for 29 (18%), by 1.12 eV at most, and only a higher one for 25. It found one for 1 of the 2 that had none.", "In 14 random cases with no spin in the narrower cells, VASP's r²SCAN+rVV10 gave the saddles' heights over their two ends within 0.008 eV of this program's on average (1.0% of their mean size), and 0.04 eV at worst."], "search": "The learned potential PET-MAD relaxed 124 starts, and then 64 changes to the lowest. Some were set aside, as two spectators came within bonding distance (59 starts); one of the slab's atoms left its site (6 starts). Another learned potential relaxed the lowest again. DFT relaxed 3 of the proposed structures.", "reaction": "Al(solid) → Al*", "its_energy_eV": {"covered": {"rev-vdW-DF2": -0.46, "r²SCAN+rVV10": -0.45, "optB88-vdW": -0.46, "RPBE": -0.56, "range": "0.11 eV, 23% of their mean size (0.01 eV without RPBE)", "signs": "agree"}, "clean": {"rev-vdW-DF2": 0.25, "r²SCAN+rVV10": 0.34, "optB88-vdW": 0.22, "RPBE": 0.25}}, "rise_from_the_clean_face_eV": {"rev-vdW-DF2": -0.71, "r²SCAN+rVV10": -0.79, "optB88-vdW": -0.68, "RPBE": -0.81, "range": "0.13 eV, 17% of their mean size (0.11 eV without RPBE)", "signs": "agree"}, "in_rev-vdW-DF2": {"bonded": "Al to 5 Al and 1 Ta; Al to a spectator's C (×3)", "bonded_on_the_clean_face": "Al to 5 Al", "bonds_to_the_slab_Å": {"Al1–Al(s)": [2.59, 2.61, 2.97, 3.04, 3.09], "Al1–Ta(s)": [2.95]}, "bader_charge_e": "not given, as its basins were doubtful", "work_function_eV": {"the_layer_alone": 3.86, "with_it": 4.08}, "wavenumbers_cm-1": "235 283 380", "to_the_nearest_spectators_Å": ["Al1–C(l) 1.99", "Al1–C(l) 2.15", "Al1–C(l) 2.24"], "structure_Å": "Al1 0.00 0.00 -0.33; Ta(s) -1.63 0.45 -2.74; Al(s) 1.11 0.28 -2.67; Al(s) 0.41 -2.54 -0.07; Al(s) 2.88 -0.94 -0.13; Al(s) -2.93 -0.96 -0.60; Al(s) -1.04 2.63 -1.24; C(l) -1.76 0.93 -0.47; C(l) 1.94 0.71 -0.89; C(l) -0.27 -1.32 -2.12"}, "notes_on_the_results": {"doubts": ["Al*, with the layer, moves an atom of the slab by about 1.89 Å, so it doesn't simply lie on the face as that was cut."]}, "run_times": ["a search for a fragment's layers with the learned potential PET-MAD (102 atoms): 2,537 s on 16 vCPUs (AMD EPYC).", "anneals by molecular dynamics, and relaxations with a learned potential, and not DFT (97 atoms): 112 s on one shared H100.", "relaxations with a learned potential, and not DFT, 2 runs (97 to 98 atoms): 2 s each on one shared H100.", "rev-vdW-DF2 relaxation of a slab in our DFT code, 8 runs (97 to 98 atoms): 91 to 350 s each on 16 vCPUs (AMD EPYC, Intel Xeon).", "rev-vdW-DF2 single point on a slab in our DFT code, with a search for lower electronic states, 3 runs (97 to 98 atoms): 18 to 297 s each on 16 vCPUs (AMD EPYC).", "a search for a fragment's poses with the learned potential PET-MAD (85 atoms): 61 s on 16 vCPUs (AMD EPYC).", "a search for a fragment's poses among spectators with the learned potential PET-MAD (98 atoms): 1,018 s on 16 vCPUs (Intel Xeon).", "r²SCAN+rVV10 single point on a slab in our DFT code, with a search for lower electronic states, 2 runs (97 to 98 atoms): 156 to 242 s each on 16 vCPUs (AMD EPYC, Intel Xeon).", "optB88-vdW single point on a slab in our DFT code, with a search for lower electronic states, 2 runs (97 to 98 atoms): 84 to 113 s each on 16 vCPUs (AMD EPYC, Intel Xeon).", "RPBE single point on a slab in our DFT code, with a search for lower electronic states, 2 runs (97 to 98 atoms): 36 to 47 s each on 16 vCPUs (AMD EPYC).", "rev-vdW-DF2 force constants of an adsorbate by finite differences in our DFT code (98 atoms): 221 s on 16 vCPUs (Intel Xeon)."]}